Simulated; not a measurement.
{"material": "3 layers of α-In₂Se₃-type In₂S₃ (fourfold side down), stacked as AbBcA BcCaB CaAbC", "series": ["3 layers of α-In₂Se₃-type In₂S₃: the stacking changes"], "method": "Plane-wave PAW DFT in VASP, with static nuclei and a dipole correction, for a free-standing stack. It's relaxed in r²SCAN+rVV10 at 380 eV and 12×12 k-points, and again in each of rev-vdW-DF2, optB86b-vdW and LDA, on that method's own lattice. The lattice is the lone layer's. HSE06-D3(BJ) gives single points on the r²SCAN+rVV10 structures, at 350 eV and 6×6 k-points. Levels are generalised Kohn–Sham ones, on the mesh and the lines of symmetry, or for HSE06 on its mesh and at the main method's edges and valleys. Spin–orbit coupling is left out unless it's named, and starts with spin were tried in r²SCAN+rVV10. Each layer's type of structure is assumed, and it may never have been made in that form. The stacking is chosen, and keeps its threefold symmetry. It needn't be the lowest. Where a gap is closed, or so small that the smearing lets charge cross it, those k-points are too few. So unless a doubt says otherwise, the levels there, and any step and moved electrons, are from single points with 30×30 k-points and a smearing of 0.01 eV. So is the binding energy, while the structures keep the usual settings. The FFT grids are set by hand, so that compared runs share them, and VASP warns wherever one is under its accurate size.", "definitions": "A stacking's letters are its planes' sites from the bottom, with capitals for the anions and a space between layers. Two layers are parallel if the sites run the same way from the first plane of each to its second. The binding energy is against the layers alone on the same lattice, per area of one interface, and a spacing is between the facing planes of atoms. The potential's step is the electrostatic potential in the vacuum above less that below, and so is positive where the dipole points up. An electron's vacuum level is that much higher below than above. The polarisation is the dipole per area, which is ε₀ times the step. The moved electrons are those that cross the middle of a gap as the layers are put together.", "known_errors": ["Against measurements, r²SCAN+rVV10's mean absolute error, as a share of their mean, is 16% for the steps of BN's and four dichalcogenides' parallel stacks of 2 to 6 layers (chiefly Wang et al., arXiv:2108.07659, and Cao et al., arXiv:2407.20303; 14 values, mostly too low; 18% in changes between like cases, with 13 of 16 the right way; mark met); 0.3% for hexagonal layers' lattice constants, against their bulk crystals' (11 values, mostly too high; 2.2% in changes between like cases, with 53 of 53 the right way; mark met); 1.6% for the distances between layers' middles, against their bulk crystals' (13 values, mostly too high; 3.4% in changes between like cases, with 67 of 67 the right way; mark met). The marks are our own, and were set beforehand.", "r²SCAN+rVV10's steps are 10% off measured ones in bilayers and 20% in thicker stacks, for BN and dichalcogenides. It puts MoS₂'s above those of WS₂, MoSe₂ and WSe₂, where the one study of all four puts it lowest.", "The LDA has no long-range dispersion. Its binding energies in an early sample of bilayers differ from r²SCAN+rVV10's by 34% (144 cases, mostly below, and 50% at worst).", "Band edges and gaps weren't checked against measurements. These methods' gaps, HSE06's included, are usually under a free layer's quasiparticle gap."], "doubts": ["Some of these results are doubtful; see the notes after them."], "layers": [{"layer": "α-In₂Se₃-type In₂S₃ (fourfold side down)", "structure": "of α-In₂Se₃'s type", "r²SCAN+rVV10": {"own_lattice_constant_A": 3.868, "strain_percent": 0.0, "size_of_its_own_step_V": 1.64}}], "each_layer_against_the_one_below": ["parallel", "parallel"], "lattice_constant_A": {"r²SCAN+rVV10": 3.868, "rev-vdW-DF2": 3.891, "optB86b-vdW": 3.882, "LDA": 3.824}, "binding_energy_meV_per_A2": {"r²SCAN+rVV10": 16.7, "LDA": 11.41}, "spacings_from_the_bottom_A": {"r²SCAN+rVV10": [2.976, 2.974], "rev-vdW-DF2": [2.854, 2.851], "optB86b-vdW": [2.866, 2.864], "LDA": [2.715, 2.71]}, "potential's_step_mV": {"r²SCAN+rVV10": -3431.8, "rev-vdW-DF2": -2776.8, "optB86b-vdW": -2789.5, "LDA": -3005.6}, "methods_agree_on_its_sign": "yes", "polarisation_pC_per_m": {"r²SCAN+rVV10": -30.386, "rev-vdW-DF2": -24.586, "optB86b-vdW": -24.699, "LDA": -26.612}, "rise_of_the_mean_potential_at_the_atoms_from_each_layer_to_the_next_mV": {"r²SCAN+rVV10": [-961.4, -947.3], "rev-vdW-DF2": [-745.9, -715.6], "rev-vdW-DF2 with spin–orbit coupling": [-748.9, -719.2], "optB86b-vdW": [-748.1, -718.1], "LDA": [-818.5, -794.2]}, "electrons_moved_up_across_each_gap_1e12_per_cm2": {"r²SCAN+rVV10": [-15.6, -16.06]}, "note_on_the_edges": "In r²SCAN+rVV10, rev-vdW-DF2, rev-vdW-DF2 with spin–orbit coupling, optB86b-vdW and LDA the filled and empty bands cross or nearly touch, so there is little or no gap.", "r²SCAN+rVV10_structure": {"cell_A": [[3.3495, -1.9338, 0.0], [3.3495, 1.9338, 0.0], [0.0, 0.0, 40.0]], "fractional_positions": {"S": "0.0000 0.0000 0.1874; 0.3333 0.3333 0.2757; 0.0000 0.0000 0.3464; 0.3333 0.3333 0.4208; 0.6667 0.6667 0.5089; 0.3333 0.3333 0.5795; 0.6667 0.6667 0.6539; 0.0000 0.0000 0.7420; 0.6667 0.6667 0.8128", "In": "0.3333 0.3333 0.2159; 0.6667 0.6667 0.3160; 0.6667 0.6667 0.4490; 0.0000 0.0000 0.5491; 0.0000 0.0000 0.6821; 0.3333 0.3333 0.7824"}}, "notes_on_the_results": {"doubts": ["In r²SCAN+rVV10, rev-vdW-DF2, rev-vdW-DF2 with spin–orbit coupling, optB86b-vdW and LDA the gap of the stack is under 0.15 eV, or closed (bands that overlap can show as a negative gap, or as a small positive one). So small a gap is rough, since the k-mesh and the smearing can move it by a few hundredths of an eV or more.", "No result for HSE06: VASP's electrons didn't converge."]}, "run_times": ["r²SCAN+rVV10 relaxation in VASP, 3 runs (5 atoms): 181 to 215 s each on 8 vCPUs (AMD EPYC).", "r²SCAN+rVV10 relaxation in VASP (15 atoms): 1,958 s on 16 vCPUs (AMD EPYC).", "r²SCAN+rVV10 single point and bands in VASP, 2 runs (15 atoms): 428 to 967 s each on 32 vCPUs (AMD EPYC).", "r²SCAN+rVV10 single points in VASP (5 atoms): 160 s on 32 vCPUs (AMD EPYC).", "rev-vdW-DF2 relaxation in VASP, 3 runs (5 to 15 atoms): 152 to 704 s each on 8 vCPUs (AMD EPYC).", "rev-vdW-DF2 single point and bands in VASP (15 atoms): 368 s on 16 vCPUs (Intel Xeon).", "rev-vdW-DF2 single point and bands with spin–orbit coupling in VASP, 2 runs (15 atoms): 1,434 to 3,044 s each on 32 vCPUs (AMD EPYC, Intel Xeon).", "rev-vdW-DF2 single point and bands in VASP (15 atoms): 712 s on 32 vCPUs (Intel Xeon).", "rev-vdW-DF2 single points in VASP (5 atoms): 64 s on 16 vCPUs (AMD EPYC).", "optB86b-vdW relaxation in VASP, 3 runs (5 to 15 atoms): 141 to 708 s each on 8 vCPUs (AMD EPYC).", "optB86b-vdW single point and bands in VASP (15 atoms): 323 s on 16 vCPUs (AMD EPYC).", "optB86b-vdW single point and bands in VASP (15 atoms): 497 s on 32 vCPUs (AMD EPYC).", "optB86b-vdW single points in VASP (5 atoms): 153 s on 16 vCPUs (Intel Xeon).", "LDA relaxation in VASP, 3 runs (5 to 15 atoms): 60 to 949 s each on 8 vCPUs (AMD EPYC, Intel Xeon).", "LDA single point and bands in VASP (15 atoms): 659 s on 16 vCPUs (AMD EPYC).", "LDA single point and bands in VASP (15 atoms): 932 s on 32 vCPUs (Intel Xeon).", "LDA single points in VASP (5 atoms): 129 s on 16 vCPUs (Intel Xeon).", "r²SCAN+rVV10 single points with spin in VASP (15 atoms): 4,724 s on 16 vCPUs (AMD EPYC).", "r²SCAN+rVV10 single points of the layers, together and alone, in VASP (15 atoms): 1,427 s on 32 vCPUs (Intel Xeon).", "hybrid's single point in VASP, with no result as it passed its time limit: 28,804 s on 32 vCPUs (AMD EPYC).", "hybrid's single point in VASP, with no result: 28,259 s on 60 vCPUs (Intel Xeon)."]}